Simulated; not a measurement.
{"formula": "SrCe3Ti4O12", "space_group": "Pm", "property": "orbital make-up of the electronic states", "method": {"name": "r²SCAN+U (U = 1 eV on Ce and 1.4 eV on Ti), with Löwdin's projections of the states", "program": "dft", "known_error": "We haven't tested it with a U on an f shell, and without a U another choice of orbitals often changes a share by 10 to 60% of itself, and typically moves a centre by 0.1 eV, or by 0.3 for an early metal's d and 0.7 for a metal's p."}, "notes": ["The DFT code projects the states on free atoms' orbitals, made orthogonal by Löwdin's method, and our own script averages over energy, so counts and shares are approximate.", "A shell's centre is the mean energy of the middle 80% of its filled states, over all its element's atoms, and its marks are the means around their 10% and 90% points. Its count includes its share of the bonds, so a formally empty shell has one too.", "What a shell has below the lowest energy that is counted, as in the 2s bands of N, O and F, is left out, so its count can be short.", "Energies are from the valence-band top, and states are counted down to −12 eV. A shell may have gaps between its marks, so its centre is a mean and needn't be a level. Weight in a distant band can pull a mark far out, and the centre too.", "The U lowers the filled states of the shell that it acts on and raises the empty ones, so these figures depend on its size.", "The shares of the highest filled and the lowest empty state are means over any states that are degenerate with them. Those within 0.3 eV can differ, since a flatter band nearby can outweigh that state.", "The rest of the states lies in shells that aren't named, such as most elements' outer s, or in no orbital, as between the atoms. Most metals' empty p shells aren't projected on, so their neighbours' counts and shares take in part of that weight.", "The empty d shell of Sr is projected on for the shares, and not for the counts.", "The d shells of Sr and Ce are wide enough to take in part of the neighbours' states, so their weight in the filled states can be too high.", "These states are calculated without spin–orbit coupling, which would split Ce 4f.", "The remaining notes are on the crystal's structure and ground state.", "In our tests on oxides, the gap in r²SCAN with a U missed measured ones by 0.5 eV on average, and was about as often too wide as too narrow.", "r²SCAN+U can choose the wrong magnetic order, or give one to a crystal that really has none."], "caution": "The crystal's structure or ground state is in some doubt; see the notes after the results.", "structure": {"cell": {"a": 5.59, "b": 7.844, "c": 5.607, "beta": 90.26}, "sites": [["Sr", "1a", -0.0005, 0, -0.001], ["Ce", "1a", 0.4828, 0, 0.5008], ["Ce", "1b", 0.5018, 0.5, 0.4184], ["Ce", "1b", 0.9879, 0.5, 0.9161], ["Ti", "2c", 0.4931, 0.2471, 0.9619], ["Ti", "2c", 0.9941, 0.2488, 0.4617], ["O", "1a", 0.5547, 0, 0.9513], ["O", "1a", 0.9112, 0, 0.4583], ["O", "1b", 0.0699, 0.5, 0.4712], ["O", "1b", 0.414, 0.5, 0.9808], ["O", "2c", 0.2151, 0.2179, 0.7538], ["O", "2c", 0.2925, 0.2152, 0.2597], ["O", "2c", 0.7036, 0.2926, 0.6738], ["O", "2c", 0.7769, 0.2949, 0.1663]], "relaxed_in": "r²SCAN+U (U = 1 eV on Ce and 1.4 eV on Ti)", "starting_structure": "a guess, made by putting other elements into another crystal's structure, and relaxing or resizing it with learned potentials"}, "values": {"filled_shells": {"Ce 5d": {"electrons_per_atom": 1.2, "centre_eV": -5.81, "lower_mark_eV": -7.0, "upper_mark_eV": -4.2}, "Ce 4f": {"electrons_per_atom": 1.2, "centre_eV": -1.16, "lower_mark_eV": -4.5, "upper_mark_eV": -0.7}, "Ti 3d": {"electrons_per_atom": 2.1, "centre_eV": -4.59, "lower_mark_eV": -6.9, "upper_mark_eV": -0.4}, "O 2p": {"electrons_per_atom": 4.9, "centre_eV": -5.3, "lower_mark_eV": -6.8, "upper_mark_eV": -3.9}}, "shares_within_0.3_eV_of_the_valence_band_top_percent": {"Ti 3d": 74, "O 2p": 14, "Ce 4f": 7, "Ce 5d": 3, "the rest": 1}, "shares_within_0.3_eV_of_the_conduction_band_bottom_percent": {"Ti 3d": 71, "O 2p": 15, "Ce 4f": 8, "Ce 5d": 3, "Sr 4d": 1, "the rest": 2}, "shares_of_the_highest_filled_state_percent": {"Ti 3d": 72, "O 2p": 14, "Ce 4f": 7, "Ce 5d": 5, "the rest": 2}, "shares_of_the_lowest_empty_state_percent": {"Ti 3d": 73, "O 2p": 15, "Ce 4f": 8, "Ce 5d": 2, "Sr 4d": 1, "the rest": 1}, "other_spins_edge_below_the_valence_band_top_eV": 3.48, "other_spins_edge_above_the_conduction_band_bottom_eV": 0.61, "top_and_bottom_have_opposite_spins": false}, "ground_state": {"method": "r²SCAN+U", "program": "dft", "energy_above_hull_meV_per_atom": 7, "magnetic_order": "ferromagnetic", "kind_of_order_is_decided_in_this_method": false}, "notes_on_the_results": {"notes": ["The remaining notes are on the crystal's structure and ground state.", "The magnetic order is undecided, since the lowest states are too close to rank with confidence.", "The electrons with a U may settle in several states, and this is the lowest that a search found in this cell."]}, "run_times": {"this_property": ["r²SCAN+U single point with density of states, 2 runs (20 atoms, 245 k-points, 700-point k-mesh for the density of states, spin-polarised): 8.9 to 9.1 min each on 16 vCPUs (Intel Xeon).", "Of these, the runs added for the analysis of the shells (methods run: r²SCAN+U) used 2.4 vCPU-hours.", "Of these, the runs added for the analysis of the band edges (methods run: r²SCAN+U) used 2.4 vCPU-hours.", "A calculation may also rest on runs that weren't added for it."]}}